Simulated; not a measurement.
{"material": "amorphous SiO₂/largely crystalline HfO₂ with an oxide layer of 75% Sr and 25% Ga", "family": "dipole layers between amorphous silica and largely crystalline hafnia", "design": {"dopant": "Sr", "codopant": "Ga", "share": 25}, "added_cations_1e14_per_cm2": {"Ga": 1.81, "Sr": 5.44}, "method": "Learned potentials made this structure. NEP89 quenched the two films, and PET-MAD relaxed them, and then, with every mass set to 25 u, melted the middle of the stack at 5000 K, held it at 3200 K for 4.5 ps, cooled it to 1400 K in 9 ps and then to 100 K, and relaxed it. r²SCAN at 500 eV (PAW, Γ point, dipole correction) then relaxed it for up to 12 steps, towards 0.12 eV/Å. Atoms tagged 0 stayed where the potentials put them, and those tagged 2 moved as one body. The undoped stacks' and crystalline oxides' values were calculated beforehand in the DFT code, with the same PAW files. A threshold shift is the vacuum step of a blank, which is the same stack with a layer of HfO₂, less this stack's.", "check_against_measurements": "This method missed its check: for six elements, differences between mean shifts were 0.32 V off, where 0.25 was allowed and predicting no change gives 0.44. That supports a large change's direction, and not its size. The other quantities are unchecked. No measured shift was compared for Ga. Measured with Sr alone, in other stacks: the most negative of five caps of unknown dose (Kirsch et al., Applied Physics Letters, 2008), whose shifts were 0.25 to 0.6 V in size (Sivasubramani et al., VLSI Symposium 2007).", "limits": "There is no silicon channel, gate metal or fixed charge, and the layer was put at the interface by hand. The potentials have no explicit long-range electrostatics. PET-MAD's energies favour large dipoles more than r²SCAN's do, so it probably exaggerates differences between layers. The slab's free faces can set its gap. The melt's height is fixed by an assumed volume for each oxide, which the added thickness mostly repeats.", "note": "This is one small glass. Its step scatters from glass to glass by 0.6 to 1.2 V, depending on the layer, so only the mean of many is a prediction. A state's shares are as the DFT code divides it among the atoms, and another division would give other shares.", "zero_of_the_shifts": "The blank only adds HfO₂ to HfO₂, which should shift nothing, yet its vacuum step lies 0.26 ± 0.05 V from that of the stack with no layer, for an unknown cause. So the zero of these shifts is unsure by about that much, and those from the blank were mostly more negative than the measured ones.", "threshold_shift_of_all_cells_V": {"mean": -0.777, "standard_error": 0.074, "cells": 128, "mean_from_the_stack_with_no_layer": -0.512}, "r2SCAN": {"vacuum_step_hafnia_less_silica_eV": -1.548, "slab_gap_eV": 3.546, "highest_filled_state_shares": {"Si": 0.04, "O": 0.94, "Hf": 0.0, "Sr": 0.02, "Ga": 0.0}, "lowest_empty_state_shares": {"Si": 0.0, "O": 0.4, "Hf": 0.59, "Sr": 0.0, "Ga": 0.0}, "threshold_shift_V": 0.587, "largest_force_left_eV_per_angstrom": 0.188, "dopants": {"Ga": {"effective_coordination_number": 4.56, "oxygen_bond_angstrom": 1.905, "share_of_its_oxygens_on_Si": 0.5, "share_of_its_oxygens_on_Hf": 0.6}, "Sr": {"effective_coordination_number": 5.11, "oxygen_bond_angstrom": 2.513, "share_of_its_oxygens_on_Si": 0.83, "share_of_its_oxygens_on_Hf": 0.3}}, "Si_O_Si_bridges": 40, "oxygens_on_one_Si": 16, "O_O_bonds": 0}, "structure_from_the_learned_potentials": {"cell_angstrom": [10.5, 10.5, 28.0], "elements": "Si O Si O O Si Si O Si O O O O Si O Si O O O O Si O Si O O Si Si Si O O O O Si O O Si O O O Si O O O Si O Si O O O O O O O Si Si O O O O O O O Si Si Si O Si O O Si O O Hf Hf Hf Hf Hf O O O Hf Hf O Hf Hf O O O O O O Hf O O O O O O Hf Hf O Hf O O O O O O Hf O O O Hf O Hf O Hf Hf O O O O O Hf O Hf O O O O O Hf Hf O Hf Hf O O O O O O O O O Sr Sr Sr O Sr O Ga Sr O O O O Ga Sr O O", "tags": "11110010100100000000010111100001010100101010001010110011000111111111001122212222211122112112121211111212111212122212112122121212122112212111212211111111111111111", "positions_angstrom": [[7.618, 4.967, 8.751], [5.394, 2.86, 11.576], [2.383, 0.867, 13.558], [2.512, 9.687, 13.373], [0.617, 8.298, 5.5], [5.634, 7.336, 8.18], [6.267, 4.182, 11.41], [6.863, 6.361, 8.63], [1.726, 8.396, 14.043], [8.092, 10.269, 7.576], [0.619, 5.64, 5.635], [4.861, 7.902, 9.476], [3.835, 1.949, 5.009], [0.667, 4.243, 6.465], [4.625, 6.351, 7.354], [8.202, 0.136, 5.981], [4.425, 3.103, 7.251], [7.179, 9.641, 5.17], [0.771, 4.534, 8.064], [8.822, 2.155, 8.21], [4.677, 1.736, 8.089], [7.106, 4.102, 10.016], [8.435, 2.931, 6.843], [2.242, 8.538, 9.599], [8.015, 10.105, 13.299], [4.833, 6.614, 12.538], [4.484, 1.519, 11.215], [1.352, 7.004, 6.096], [7.817, 1.752, 5.858], [5.42, 7.312, 5.008], [9.778, 3.491, 6.143], [0.654, 10.489, 10.189], [3.579, 0.453, 5.652], [8.694, 7.13, 11.28], [2.006, 3.444, 6.033], [3.363, 7.488, 10.053], [9.753, 10.49, 5.501], [1.272, 7.04, 7.729], [3.636, 7.344, 11.641], [5.799, 8.831, 5.574], [5.174, 0.137, 11.477], [2.869, 7.014, 5.547], [3.309, 1.622, 12.413], [7.788, 0.97, 8.624], [6.238, 1.427, 8.413], [0.658, 9.84, 5.997], [10.048, 8.21, 9.305], [2.009, 0.063, 5.443], [0.58, 6.049, 10.272], [0.725, 9.852, 7.606], [8.001, 0.489, 10.114], [6.94, 0.78, 15.528], [3.978, 0.544, 7.23], [3.627, 3.347, 5.855], [9.595, 6.827, 10.022], [0.954, 1.54, 13.328], [5.976, 8.555, 7.167], [4.214, 4.76, 5.256], [7.401, 4.099, 7.366], [4.153, 5.711, 13.701], [1.692, 6.879, 13.476], [4.017, 1.799, 9.621], [8.332, 3.863, 13.766], [1.398, 5.848, 8.84], [8.14, 0.72, 14.44], [5.414, 5.554, 11.42], [0.798, 9.312, 9.174], [7.955, 4.413, 15.259], [4.566, 9.791, 5.091], [4.319, 6.324, 5.751], [8.406, 2.219, 13.737], [2.905, 5.975, 9.475], [6.786, 4.442, 21.46], [9.373, 2.689, 22.559], [4.123, 9.691, 22.552], [2.464, 4.481, 17.502], [9.375, 9.689, 22.556], [8.226, 0.942, 22.984], [5.377, 6.19, 20.976], [2.655, 6.191, 21.171], [1.539, 4.442, 21.463], [5.164, 6.184, 18.802], [3.733, 6.204, 17.048], [10.376, 2.61, 18.84], [9.372, 6.188, 22.558], [5.417, 4.445, 22.935], [9.216, 0.988, 19.183], [2.822, 1.008, 15.174], [0.166, 7.944, 22.925], [3.965, 7.894, 18.993], [7.267, 4.381, 12.682], [1.539, 7.942, 21.455], [0.892, 9.492, 17.129], [8.225, 4.442, 22.987], [6.239, 9.459, 17.271], [0.166, 4.437, 22.933], [1.218, 6.3, 17.391], [1.261, 0.904, 19.153], [2.498, 7.961, 17.56], [2.63, 1.074, 17.357], [3.97, 0.987, 18.976], [6.788, 7.937, 21.457], [2.1, 4.583, 15.467], [2.652, 2.694, 21.175], [6.494, 0.893, 19.232], [3.936, 4.546, 19.029], [6.627, 6.223, 17.302], [0.128, 2.684, 20.977], [5.049, 2.774, 18.857], [7.907, 6.188, 21.165], [6.467, 7.916, 19.363], [5.373, 2.7, 20.975], [6.789, 0.942, 21.457], [2.652, 9.692, 21.163], [10.317, 9.741, 18.904], [5.415, 0.943, 22.924], [7.671, 1.029, 17.551], [5.023, 9.691, 18.858], [8.226, 7.935, 22.984], [9.161, 4.947, 18.338], [7.902, 2.694, 21.17], [2.976, 7.946, 22.982], [9.239, 7.854, 18.935], [4.123, 2.693, 22.561], [1.29, 8.061, 19.32], [1.537, 0.942, 21.457], [8.923, 2.654, 17.334], [2.976, 0.94, 22.982], [1.161, 4.403, 19.277], [0.125, 9.693, 20.971], [5.417, 7.942, 22.928], [7.664, 8.023, 17.619], [7.586, 4.349, 17.269], [2.975, 4.445, 22.992], [4.124, 6.192, 22.561], [10.488, 6.256, 18.929], [5.375, 9.688, 20.968], [9.489, 0.567, 15.369], [6.367, 2.73, 17.341], [6.494, 4.452, 19.258], [0.132, 6.187, 20.978], [3.588, 9.733, 17.261], [0.166, 0.937, 22.931], [7.899, 9.689, 21.174], [8.788, 9.808, 17.5], [4.989, 9.745, 14.924], [8.488, 7.143, 13.64], [0.206, 2.806, 15.167], [0.197, 8.789, 14.289], [6.848, 9.149, 11.17], [8.726, 7.836, 15.925], [9.926, 9.318, 15.866], [9.755, 0.906, 11.67], [2.692, 8.004, 15.391], [1.183, 2.665, 17.311], [9.075, 5.607, 9.026], [3.681, 2.785, 17.274], [2.933, 6.124, 14.973], [1.504, 4.862, 12.358], [9.803, 4.424, 13.402], [5.903, 7.673, 13.11]]}, "structure_after_r2SCAN": {"cell_angstrom": [10.5, 10.5, 28.0], "elements": "Si O Si O O Si Si O Si O O O O Si O Si O O O O Si O Si O O Si Si Si O O O O Si O O Si O O O Si O O O Si O Si O O O O O O O Si Si O O O O O O O Si Si Si O Si O O Si O O Hf Hf Hf Hf Hf O O O Hf Hf O Hf Hf O O O O O O Hf O O O O O O Hf Hf O Hf O O O O O O Hf O O O Hf O Hf O Hf Hf O O O O O Hf O Hf O O O O O Hf Hf O Hf Hf O O O O O O O O O Sr Sr Sr O Sr O Ga Sr O O O O Ga Sr O O", "tags": "11110010100100000000010111100001010100101010001010110011000111111111001122212222211122112112121211111212111212122212112122121212122112212111212211111111111111111", "positions_angstrom": [[7.595, 4.957, 8.736], [5.332, 2.82, 11.551], [2.056, 1.023, 13.332], [2.074, 9.846, 13.102], [0.617, 8.298, 5.5], [5.634, 7.336, 8.18], [6.063, 4.209, 11.276], [6.863, 6.361, 8.63], [1.38, 8.456, 13.709], [8.092, 10.269, 7.576], [0.619, 5.64, 5.635], [4.842, 7.923, 9.45], [3.835, 1.949, 5.009], [0.667, 4.243, 6.465], [4.625, 6.351, 7.354], [8.202, 0.136, 5.981], [4.425, 3.103, 7.251], [7.179, 9.641, 5.17], [0.771, 4.534, 8.064], [8.822, 2.155, 8.21], [4.677, 1.736, 8.089], [6.959, 4.093, 9.937], [8.435, 2.931, 6.843], [2.246, 8.587, 9.513], [7.49, 10.2, 13.085], [4.707, 6.626, 12.406], [4.411, 1.503, 11.183], [1.352, 7.004, 6.096], [7.817, 1.752, 5.858], [5.42, 7.312, 5.008], [9.778, 3.491, 6.143], [0.654, 10.496, 10.175], [3.579, 0.453, 5.652], [8.596, 7.213, 11.146], [2.006, 3.444, 6.033], [3.321, 7.527, 10.005], [9.753, 10.49, 5.501], [1.272, 7.04, 7.729], [3.574, 7.511, 11.595], [5.799, 8.831, 5.574], [5.072, 0.094, 11.479], [2.869, 7.014, 5.547], [3.278, 1.619, 12.409], [7.788, 0.97, 8.624], [6.238, 1.427, 8.413], [0.658, 9.84, 5.997], [10.043, 8.226, 9.262], [2.009, 0.063, 5.443], [0.546, 6.075, 10.248], [0.725, 9.852, 7.606], [7.989, 0.466, 10.106], [6.63, 0.978, 15.226], [3.978, 0.544, 7.23], [3.627, 3.347, 5.855], [9.575, 6.842, 9.963], [0.794, 1.899, 12.845], [5.976, 8.555, 7.167], [4.214, 4.76, 5.256], [7.401, 4.099, 7.366], [4.027, 5.837, 13.632], [1.473, 6.945, 13.137], [3.982, 1.772, 9.6], [8.062, 3.965, 13.573], [1.384, 5.852, 8.835], [7.797, 0.862, 14.14], [5.108, 5.51, 11.254], [0.792, 9.333, 9.15], [7.628, 4.57, 15.021], [4.566, 9.791, 5.091], [4.319, 6.324, 5.751], [8.1, 2.342, 13.447], [2.887, 6.008, 9.466], [6.3, 4.607, 21.101], [8.887, 2.854, 22.2], [3.637, 9.856, 22.193], [2.03, 4.612, 17.176], [8.889, 9.854, 22.197], [7.74, 1.108, 22.625], [4.891, 6.355, 20.617], [2.169, 6.356, 20.812], [1.053, 4.607, 21.104], [4.738, 6.344, 18.44], [3.31, 6.345, 16.696], [9.822, 2.867, 18.482], [8.886, 6.353, 22.199], [4.931, 4.61, 22.576], [8.74, 1.17, 18.827], [2.157, 1.205, 14.963], [-0.319, 8.109, 22.566], [3.513, 8.009, 18.656], [7.034, 4.579, 12.514], [1.054, 8.107, 21.096], [0.428, 9.562, 16.77], [7.739, 4.607, 22.628], [5.826, 9.719, 16.97], [-0.32, 4.602, 22.574], [0.741, 6.418, 17.026], [0.79, 0.994, 18.799], [2.042, 8.108, 17.227], [2.156, 1.212, 17.11], [3.506, 1.164, 18.692], [6.302, 8.102, 21.098], [1.746, 4.699, 15.11], [2.166, 2.859, 20.816], [6.004, 1.074, 18.931], [3.501, 4.716, 18.678], [6.272, 6.36, 16.983], [-0.358, 2.849, 20.618], [4.584, 2.927, 18.517], [7.421, 6.353, 20.806], [6.011, 8.087, 18.992], [4.888, 2.865, 20.616], [6.304, 1.107, 21.098], [2.166, 9.858, 20.804], [9.858, 9.912, 18.536], [4.93, 1.108, 22.565], [7.178, 1.148, 17.261], [4.54, 9.846, 18.514], [7.74, 8.1, 22.625], [8.783, 4.824, 18.216], [7.416, 2.859, 20.811], [2.49, 8.111, 22.623], [8.761, 7.962, 18.518], [3.637, 2.858, 22.202], [0.805, 8.183, 18.97], [1.051, 1.107, 21.098], [8.478, 2.733, 16.886], [2.49, 1.105, 22.624], [0.76, 4.601, 18.958], [-0.361, 9.858, 20.612], [4.931, 8.107, 22.569], [7.197, 8.225, 17.238], [7.18, 4.445, 17.003], [2.49, 4.61, 22.633], [3.638, 6.357, 22.202], [10.028, 6.387, 18.575], [4.889, 9.853, 20.609], [9.252, 0.597, 14.829], [5.927, 2.896, 17.017], [6.047, 4.611, 18.922], [-0.354, 6.352, 20.619], [3.066, 9.883, 17.036], [-0.32, 1.102, 22.572], [7.413, 9.854, 20.816], [8.38, 9.994, 17.091], [5.042, 9.888, 13.851], [8.315, 6.93, 13.467], [-0.08, 2.802, 14.874], [-0.191, 8.791, 13.866], [6.77, 9.076, 10.89], [8.332, 7.952, 15.598], [9.546, 9.377, 15.475], [9.692, 0.413, 11.784], [2.255, 8.135, 15.1], [0.724, 2.865, 17.058], [9.055, 5.57, 9.029], [3.226, 2.925, 16.949], [2.65, 6.258, 14.734], [1.271, 4.69, 12.327], [9.529, 4.551, 13.263], [5.874, 7.641, 12.862]]}, "run_times": ["melt and quench of 2 cells with the learned potential PET-MAD, 64 runs (161 atoms): 2,079 to 7,228 s each on 4 vCPUs (AMD EPYC, Intel Xeon).", "r²SCAN relaxation, 128 runs (161 atoms): 100 to 903 s each on 16 vCPUs (AMD EPYC, Intel Xeon).", "HSE06 single point, 4 runs (161 atoms): 386 to 603 s each on 16 vCPUs (AMD EPYC)."]}